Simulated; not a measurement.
{"step": "Ti(N(CH3)2)2* + H* → Ti(N(CH3)2)* + HN(CH3)2*", "face": "TiN(100)", "about": "Part of a network of reactions for the thermal atomic layer deposition of TiN on itself. The slab was cut from the crystal at rev-vdW-DF2's lattice (a = 4.230 Å), and is 6.4 Å thick, with its lowest 50% of atoms held and N and Ti outermost. In rev-vdW-DF2 it had the lowest surface energy of 6 endings with the film's own formula, of 6 low-index faces that aren't polar, each in its smallest cell. In rev-vdW-DF2's tests of this slab with Cl, CO and an adatom, a finer k-mesh than the energies' moved an energy of adsorption by up to 0.03 eV (1.4%), a wider cell (where the site was the same) by 0.010 eV (0.5%), and more held layers by 0.12 eV (6.2%), where the percentages are of those energies' mean size. Its low work function can bring the program's warning of density in the vacuum, but 7.5 Å more vacuum moved the energies of NH₃, NH₂ and Br by under 0.001 eV (0.1% of their binding). Vibrations are taken on a rigid slab, so by the reduced mass the stretch of a bond to one of its N, other than H's, can be a quarter or more too low.", "method": "Plane-wave PAW DFT in our DFT code. rev-vdW-DF2 made the structures and vibrations, from starts that learned potentials proposed, and r²SCAN+rVV10, optB88-vdW and RPBE are single points on those structures. optB88-vdW is close kin to rev-vdW-DF2, so their agreement shows little, and RPBE has no dispersion, so it binds large fragments too weakly. A star marks what is adsorbed. Each fragment is alone in its cell on a clean face, where a film that grows is crowded and rough. Energies are electronic, with no zero-point energy unless they say so. The slab is Ti48N48, with its lowest 48 atoms held, in a cell of 1.07 nm² by 25 Å, with a dipole correction. Its k-mesh is 2×2 shifted for structures and 3×3 for energies, which are extrapolated from a Gaussian smearing of 0.2 eV. Each energy had a search for lower electronic states. rev-vdW-DF2's also tested for a magnet, and the other methods have spin only where it found one. Wavenumbers are with the slab held still, so by the reduced mass the stretch of a bond to one of its atoms is too low, by up to about half where that atom is much the lighter. Reactants and products are each at their lowest found, and apart, from runs that aren't among those timed here. Atoms count as bonded within 1.22 times the sum of their covalent radii plus 0.1 Å, and hollows of different stacking aren't told apart.", "search": "The learned potential PET-MAD began 18 scans and 40 guesses with the bonds half made, and refined the lowest. Another learned potential climbed from 32 copies of the lowest tops. DFT tried 2 of the lowest paths, and a lower one may exist. Moves between sites and conformers are taken to be faster than the step. One calculator jumped between all these structures, which is the likely cause of any warning on its trajectory's energy.", "known_errors": ["Against 15 barriers of small molecules on Ru, Rh, Ir and NiAl, derived from measurements (three are those of functionals that match molecular beams, one of them RPBE), the mean absolute error was 0.41 eV (46% of the mean size) in rev-vdW-DF2, 0.50 (55%) in r²SCAN+rVV10, 0.35 (39%) in optB88-vdW and 0.16 (18%) in RPBE. On average rev-vdW-DF2 put the 7 from the gas 0.56 eV (77%) too low, the 5 splittings on the surface 0.29 eV (31%) too low and the 3 recombinations 0.28 eV (22%) too high. In rev-vdW-DF2, 29 differences between them of over 0.2 eV (0.87 on average) were 58% off, and 86% had the right sign. So rev-vdW-DF2 missed our pass mark (0.2 eV and 25%, with differences under 50% off and 85% right in sign). RPBE met it. Trends between faces are barely tested. No measured case had a halogen, a precursor or a large ligand, or was on Mo or a silicide.", "In all 26 whole reactions that were checked against tabulated enthalpies (of metal halides, carbonyls and RuO₄), all four methods put the way from the gaseous precursor to the film too far uphill, by a mean 1.6 to 1.9 eV a molecule (47% to 57% of the mean size). Their spread doesn't show this error, and how it's shared among the steps is unknown.", "A random 162 steps were searched again on PET-MAD alone, about three times as hard and from another seed. In rev-vdW-DF2 its top was over 0.1 eV lower (about 14% of a typical barrier) in 24, and that much higher in 11. Only 10 of the lower ones were converged saddles that lead to the products, and those were at most 0.5 eV lower.", "As a test of the program alone, VASP made r²SCAN+rVV10 single points on the same structures for 1099 steps of smaller fragments without spin. Its barriers differed from our DFT code's by a mean 0.004 eV (0.6% of their mean size), and by at most 0.03."], "outcome": "The top is a saddle that was converged on DFT's forces, with a negative curvature along its mode. DFT relaxations from its two sides gave the structures before and after it. Those could stop at 0.05 eV/Å, so either may be a shelf and no true minimum. It's the highest point of a path of several stages, not all of which DFT followed.", "top_above_the_reactants_eV": {"rev-vdW-DF2": 1.66, "r²SCAN+rVV10": 1.82, "optB88-vdW": 1.75, "RPBE": 1.43, "range": "0.39 eV, 23% of their mean size (0.16 eV without RPBE)"}, "reaction_energy_eV": {"rev-vdW-DF2": 1.06, "r²SCAN+rVV10": 1.18, "optB88-vdW": 1.16, "RPBE": 0.94, "range": "0.24 eV, 22% of their mean size (0.12 eV without RPBE)", "signs": "agree"}, "rates": {"about": "By transition-state theory, at kT/h over the highest in free energy of the top and the two sides, with no tunnelling, diffusion or count of equivalent paths. Where two fragments meet, a constant is per site, and is to be multiplied by both coverages. The adsorbate's atoms vibrate harmonically on a rigid slab, with imaginary modes and those under 50 cm⁻¹ raised to that, which understates the entropy of what is loosely bound.", "°C": [200, 300, 400], "forward": {"rev-vdW-DF2_zero_point_change_to_the_top_eV": 0.14, "rev-vdW-DF2_prefactor_over_the_top_at_300_°C_per_s": "3.9e+13", "log10_rate_constant_per_s": {"rev-vdW-DF2": [-5.6, -2.3, 0.1], "r²SCAN+rVV10": [-7.3, -3.6, -1.1], "optB88-vdW": [-6.5, -3.0, -0.5], "RPBE": [-3.2, -0.2, 1.8], "range": [4.1, 3.4, 2.9], "range_without_RPBE": [1.7, 1.3, 1.2]}}, "backward": {"rev-vdW-DF2_zero_point_change_to_the_top_eV": -0.06, "rev-vdW-DF2_prefactor_over_the_top_at_300_°C_per_s": "1.0e+13", "log10_rate_constant_per_s": {"rev-vdW-DF2": [7.2, 8.3, 9.0], "r²SCAN+rVV10": [6.8, 7.9, 8.7], "optB88-vdW": [7.4, 8.4, 9.1], "RPBE": [8.4, 9.2, 9.8], "range": [1.6, 1.3, 1.1], "range_without_RPBE": [0.6, 0.5, 0.4]}}}, "in_rev-vdW-DF2": {"apart": {"Ti(N(CH3)2)2*": "Ti to 1 N and 4 Ti; N to 1 Ti (×2)", "H*": "H to 1 Ti", "Ti(N(CH3)2)*": "Ti to 1 N and 4 Ti; N to 1 Ti", "HN(CH3)2*": "N to 1 Ti"}, "along_the_path": {"before": {"eV_against_the_top_on_the_structures_mesh": -0.91, "parting_Ti1–N15_Å": 2.24, "forming_N15–H20_Å": 1.03, "bonded": "Ti to 1 N and 4 Ti; N to 1 Ti"}, "top": {"eV_against_the_top_on_the_structures_mesh": 0.0, "parting_Ti1–N15_Å": 3.68, "forming_N15–H20_Å": 1.03, "bonded": "Ti to 1 N and 4 Ti; N to 1 Ti"}, "after": {"eV_against_the_top_on_the_structures_mesh": -0.67, "parting_Ti1–N15_Å": 4.49, "forming_N15–H20_Å": 1.04, "bonded": "Ti to 1 N and 4 Ti; N to 1 Ti (×2)"}}, "at_the_top": {"bonds_to_the_slab_Å": {"Ti1–N(s)": [1.89], "Ti1–Ti(s)": [2.77, 2.83, 3.11, 3.16], "N6–Ti(s)": [2.32]}, "own_bonds_Å": {"Ti1–N6": 2.02, "C2–N6": 1.47, "N6–C7": 1.46, "C11–N15": 1.46, "N15–C16": 1.46}, "bader_charge_e": 0.09, "bader_charges_e": {"Ti1": 0.85, "C2": 0.3, "N6": -1.17, "C7": 0.33, "C11": 0.33, "N15": -1.0, "C16": 0.33}, "work_function_eV": {"clean": 3.17, "with_it": 2.83}, "d_band_centre_of_the_bonded_atoms_when_clean_eV": 0.79, "moment_of_the_cell_μB": 0.94, "largest_move_of_a_slab_atom_Å": 0.15, "wavenumbers_cm-1": "108i 62 67 77 87 94 98 101 129 151 172 221 228 243 263 269 278 316 379 384 509 764 890 913 999 1028 1051 1061 1098 1116 1136 1143 1205 1214 1366 1382 1388 1402 1406 1416 1417 1423 1433 1440 1452 1456 1461 2801 2813 2848 2850 2886 2889 2936 2947 2952 2973 2990 3003 3147", "structure_Å": "Ti1 0.00 0.00 1.89; C2 -1.42 2.32 2.86; H3 -2.18 1.58 2.57; H4 -1.37 2.37 3.96; H5 -1.77 3.32 2.50; N6 -0.12 1.98 2.27; C7 0.94 2.80 2.85; H8 1.92 2.45 2.52; H9 0.91 2.79 3.96; H10 0.83 3.87 2.54; C11 3.10 -3.42 3.25; H12 3.15 -3.29 4.35; H13 3.85 -2.77 2.79; H14 3.37 -4.47 3.03; N15 1.78 -3.12 2.70; C16 0.70 -3.87 3.32; H17 0.73 -3.85 4.43; H18 -0.27 -3.46 2.99; H19 0.75 -4.92 3.00; H20 1.60 -2.10 2.76; Ti(s) 2.39 0.22 -0.09; Ti(s) -1.92 -0.66 -0.08; Ti(s) 0.72 -2.36 -0.09; Ti(s) -0.17 1.97 -0.04; N(s) 0.24 -0.20 0.02"}}, "run_times": ["a search for a fragment's poses with the learned potential PET-MAD (115 atoms): 856 s on 16 vCPUs (AMD EPYC).", "a search for a step's saddles with the learned potential PET-MAD (116 atoms): 3,645 s on 16 vCPUs (Intel Xeon).", "rev-vdW-DF2 search for a saddle and its ends in our DFT code, with the learned potential PET-MAD choosing the steps (116 atoms): 1,605 s on 16 vCPUs (AMD EPYC).", "rev-vdW-DF2 relaxation of a slab in our DFT code (96 atoms): 72 s on 16 vCPUs (Intel Xeon).", "rev-vdW-DF2 single point on a slab in our DFT code, with a search for lower electronic states, 2 runs (96 atoms): 53 to 339 s each on 16 vCPUs (AMD EPYC, Intel Xeon).", "r²SCAN+rVV10 single point on a slab in our DFT code, with a search for lower electronic states (96 atoms): 141 s on 16 vCPUs (AMD EPYC).", "optB88-vdW single point on a slab in our DFT code, with a search for lower electronic states (96 atoms): 53 s on 16 vCPUs (AMD EPYC).", "RPBE single point on a slab in our DFT code, with a search for lower electronic states (96 atoms): 125 s on 16 vCPUs (Intel Xeon).", "searches for saddles and their ends with a learned potential, and not DFT (116 atoms): 29 s on one shared H100.", "rev-vdW-DF2 single point on a slab in our DFT code, with a search for lower electronic states (116 atoms): 449 s on 32 vCPUs (Intel Xeon).", "r²SCAN+rVV10 single point on a slab in our DFT code, with a search for lower electronic states (116 atoms): 715 s on 32 vCPUs (Intel Xeon).", "optB88-vdW single point on a slab in our DFT code, with a search for lower electronic states (116 atoms): 275 s on 32 vCPUs (Intel Xeon).", "RPBE single point on a slab in our DFT code, with a search for lower electronic states (116 atoms): 264 s on 32 vCPUs (Intel Xeon).", "rev-vdW-DF2 force constants of an adsorbate by finite differences in our DFT code, 4 runs (116 atoms): 797 to 1,943 s each on 16 vCPUs (AMD EPYC, Intel Xeon)."]}